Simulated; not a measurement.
{"step": "Ru(cyclo[CH2CHCHCHCHCH])(cymene)* → Ru(cymene)* + cyclo[CH2CHCHCHCHCH]*", "abbreviations": {"cymene": "p-cymene, C10H14"}, "face": "Ru(10-15)", "about": "Part of a network of reactions for the thermal atomic layer deposition of Ru on itself. The slab was cut from the crystal at rev-vdW-DF2's lattice (a = 2.711, c = 4.276 Å), and is 7.2 Å thick, with its lowest 50% of atoms held. It has narrow (0001) terraces, between steps of both close-packed sorts. In rev-vdW-DF2's tests of this slab with Cl, CO and an adatom, a finer k-mesh than the energies' moved an energy of adsorption by up to 0.01 eV (0.6%), a wider cell (where the site was the same) by 0.01 eV (0.6%), and more held layers by 0.13 eV (7.0%), where the percentages are of those energies' mean size.", "method": "Plane-wave PAW DFT in our DFT code. rev-vdW-DF2 made the structures and vibrations, from starts that learned potentials proposed, and r²SCAN+rVV10, optB88-vdW and RPBE are single points on those structures. optB88-vdW is close kin to rev-vdW-DF2, so their agreement shows little, and RPBE has no dispersion, so it binds large fragments too weakly. A star marks what is adsorbed. Each fragment is alone in its cell on a clean face, where a film that grows is crowded and rough. Energies are electronic, with no zero-point energy unless they say so. The slab is Ru100, with its lowest 50 atoms held, in a cell of 1.69 nm² by 25 Å, with a dipole correction. Its k-mesh is 2×2 shifted for structures and 2×2 shifted for energies, which are extrapolated from a Gaussian smearing of 0.2 eV. Each energy had a search for lower electronic states. rev-vdW-DF2's also tested for a magnet, and the other methods have spin only where it found one. Wavenumbers are with the slab held still, so by the reduced mass the stretch of a bond to one of its atoms is too low, by up to about half where that atom is much the lighter. Reactants and products are each at their lowest found, and apart, from runs that aren't among those timed here. Atoms count as bonded within 1.22 times the sum of their covalent radii plus 0.1 Å, and hollows of different stacking aren't told apart.", "search": "The learned potential PET-MAD began 32 scans, and refined the lowest, which it also tried at 24 other places. Another learned potential climbed from 32 copies of the lowest tops. DFT tried 2 of the lowest paths, and a lower one may exist. Moves between sites and conformers are taken to be faster than the step. One calculator jumped between all these structures, which is the likely cause of any warning on its trajectory's energy.", "known_errors": ["Against 15 barriers of small molecules on Ru, Rh, Ir and NiAl, derived from measurements (three are those of functionals that match molecular beams, one of them RPBE), the mean absolute error was 0.41 eV (46% of the mean size) in rev-vdW-DF2, 0.50 (55%) in r²SCAN+rVV10, 0.35 (39%) in optB88-vdW and 0.16 (18%) in RPBE. On average rev-vdW-DF2 put the 7 from the gas 0.56 eV (77%) too low, the 5 splittings on the surface 0.29 eV (31%) too low and the 3 recombinations 0.28 eV (22%) too high. In rev-vdW-DF2, 29 differences between them of over 0.2 eV (0.87 on average) were 58% off, and 86% had the right sign. So rev-vdW-DF2 missed our pass mark (0.2 eV and 25%, with differences under 50% off and 85% right in sign). RPBE met it. Trends between faces are barely tested. No measured case had a halogen, a precursor or a large ligand, or was on Mo or a silicide.", "In all 26 whole reactions that were checked against tabulated enthalpies (of metal halides, carbonyls and RuO₄), all four methods put the way from the gaseous precursor to the film too far uphill, by a mean 1.6 to 1.9 eV a molecule (47% to 57% of the mean size). Their spread doesn't show this error, and how it's shared among the steps is unknown.", "A random 162 steps were searched again on PET-MAD alone, about three times as hard and from another seed. In rev-vdW-DF2 its top was over 0.1 eV lower (about 14% of a typical barrier) in 24, and that much higher in 11. Only 10 of the lower ones were converged saddles that lead to the products, and those were at most 0.5 eV lower.", "As a test of the program alone, VASP made r²SCAN+rVV10 single points on the same structures for 1099 steps of smaller fragments without spin. Its barriers differed from our DFT code's by a mean 0.004 eV (0.6% of their mean size), and by at most 0.03."], "outcome": "The top is a saddle that was converged on DFT's forces, with a negative curvature along its mode. DFT relaxations from its two sides gave the structures before and after it. Those could stop at 0.05 eV/Å, so either may be a shelf and no true minimum.", "top_above_the_reactants_eV": {"rev-vdW-DF2": 0.38, "r²SCAN+rVV10": 0.43, "optB88-vdW": 0.3, "RPBE": 0.23, "range": "0.20 eV, 60% of their mean size (0.13 eV without RPBE)"}, "reaction_energy_eV": {"rev-vdW-DF2": -0.61, "r²SCAN+rVV10": -0.73, "optB88-vdW": -0.62, "RPBE": -0.77, "range": "0.16 eV, 23% of their mean size (0.12 eV without RPBE)", "signs": "agree"}, "rates": {"about": "By transition-state theory, at kT/h over the highest in free energy of the top and the two sides, with no tunnelling, diffusion or count of equivalent paths. Where two fragments meet, a constant is per site, and is to be multiplied by both coverages. The adsorbate's atoms vibrate harmonically on a rigid slab, with imaginary modes and those under 50 cm⁻¹ raised to that, which understates the entropy of what is loosely bound.", "°C": [200, 300, 400], "forward": {"rev-vdW-DF2_zero_point_change_to_the_top_eV": 0.0, "rev-vdW-DF2_prefactor_over_the_top_at_300_°C_per_s": "7.7e+12", "log10_rate_constant_per_s": {"rev-vdW-DF2": [8.8, 9.5, 10.1], "r²SCAN+rVV10": [8.2, 9.0, 9.6], "optB88-vdW": [9.6, 10.2, 10.6], "RPBE": [10.4, 10.8, 11.2], "range": [2.2, 1.8, 1.6], "range_without_RPBE": [1.4, 1.2, 1.0]}}, "backward": {"rev-vdW-DF2_zero_point_change_to_the_top_eV": -0.03, "rev-vdW-DF2_prefactor_over_the_top_at_300_°C_per_s": "3.0e+12", "log10_rate_constant_per_s": {"rev-vdW-DF2": [2.3, 4.1, 5.4], "r²SCAN+rVV10": [0.4, 2.5, 4.0], "optB88-vdW": [3.0, 4.7, 5.8], "RPBE": [2.2, 4.0, 5.3], "range": [2.6, 2.2, 1.8], "range_without_RPBE": [2.6, 2.2, 1.8]}}}, "in_rev-vdW-DF2": {"apart": {"Ru(cyclo[CH2CHCHCHCHCH])(cymene)*": "Ru to 5 Ru; C to 1 Ru (×10)", "Ru(cymene)*": "Ru to 5 Ru; C to 1 Ru (×5)", "cyclo[CH2CHCHCHCHCH]*": "C to 1 Ru (×4)"}, "along_the_path": {"before": {"eV_against_the_top_on_the_structures_mesh": -0.36, "parting_Ru1–C30_Å": 2.43, "bonded": "Ru to 5 Ru; C to 1 Ru (×10)"}, "top": {"eV_against_the_top_on_the_structures_mesh": 0.0, "parting_Ru1–C30_Å": 3.14, "bonded": "Ru to 5 Ru; C to 1 Ru (×9)"}, "after": {"eV_against_the_top_on_the_structures_mesh": -0.33, "parting_Ru1–C30_Å": 3.98, "bonded": "Ru to 5 Ru; C to 1 Ru (×10)"}}, "at_the_top": {"bonds_to_the_slab_Å": {"Ru1–Ru(s)": [2.48, 2.49, 2.5, 2.71, 2.72], "C6–Ru(s)": [2.36], "C7–Ru(s)": [2.18], "C9–Ru(s)": [2.46], "C11–Ru(s)": [2.17], "C22–Ru(s)": [2.4], "C26–Ru(s)": [2.24], "C28–Ru(s)": [2.13], "C35–Ru(s)": [2.17], "C37–Ru(s)": [2.21]}, "own_bonds_Å": {"C2–C6": 1.51, "C6–C7": 1.43, "C7–C9": 1.45, "C9–C11": 1.44, "C11–C12": 1.52, "C12–C14": 1.52, "C12–C18": 1.54, "Ru1–C22": 2.52, "C11–C22": 1.45, "Ru1–C24": 2.12, "C6–C24": 1.46, "C22–C24": 1.45, "C26–C28": 1.43, "C28–C30": 1.45, "C30–C32": 1.53, "C32–C35": 1.51, "C26–C37": 1.45, "C35–C37": 1.43}, "bader_charge_e": -0.63, "bader_charges_e": {"Ru1": 0.15, "C2": 0.03, "C6": -0.07, "C7": -0.11, "C9": -0.12, "C11": -0.09, "C12": 0.08, "C14": 0.01, "C18": 0.03, "C22": -0.12, "C24": -0.14, "C26": -0.1, "C28": -0.13, "C30": -0.14, "C32": 0.06, "C35": -0.12, "C37": -0.11}, "work_function_eV": {"clean": 4.87, "with_it": 3.84}, "d_band_centre_of_the_bonded_atoms_when_clean_eV": -1.42, "largest_move_of_a_slab_atom_Å": 0.19, "wavenumbers_cm-1": "94i 51 66 74 90 96 100 114 135 159 164 177 186 191 203 206 230 258 280 283 295 319 337 348 350 371 428 447 482 488 518 543 565 571 584 648 667 720 741 743 763 768 780 806 832 845 855 857 872 897 898 923 932 941 952 952 986 994 1013 1029 1057 1082 1084 1092 1106 1113 1142 1144 1168 1234 1236 1250 1259 1286 1296 1323 1334 1343 1351 1352 1364 1378 1393 1394 1402 1406 1411 1424 1427 1428 1438 1444 1448 2687 2785 2833 2878 2922 2934 2936 2956 2999 3000 3001 3001 3009 3011 3019 3026 3043 3047 3049 3064 3085", "structure_Å": "Ru1 0.00 0.00 0.49; C2 -0.07 2.93 2.75; H3 -1.09 2.65 2.47; H4 -0.01 2.97 3.85; H5 0.11 3.95 2.38; C6 0.95 1.96 2.20; C7 2.26 2.41 1.87; H8 2.54 3.45 2.05; C9 3.34 1.45 1.70; H10 4.36 1.86 1.64; C11 3.19 0.07 2.04; C12 4.32 -0.77 2.64; H13 4.30 -1.77 2.15; C14 5.70 -0.17 2.44; H15 5.93 0.03 1.37; H16 5.81 0.78 2.98; H17 6.47 -0.86 2.80; C18 4.07 -1.00 4.14; H19 4.05 -0.03 4.67; H20 3.11 -1.50 4.33; H21 4.87 -1.61 4.57; C22 1.82 -0.39 2.19; H23 1.68 -1.43 2.50; C24 0.73 0.53 2.41; H25 -0.07 0.23 3.09; C26 -4.87 -1.86 2.06; H27 -5.95 -1.87 2.25; C28 -4.13 -0.65 2.18; H29 -4.57 0.27 2.57; C30 -2.70 -0.74 1.93; H31 -2.18 0.21 2.09; C32 -2.02 -1.96 2.53; H33 -2.02 -1.83 3.64; H34 -0.97 -2.04 2.22; C35 -2.77 -3.23 2.19; H36 -2.36 -4.16 2.61; C37 -4.18 -3.14 2.01; H38 -4.80 -4.04 2.07; Ru(s) -0.64 1.27 -1.53; Ru(s) 0.74 -1.28 -1.52; Ru(s) -1.98 -1.09 -0.58; Ru(s) 1.35 2.27 -0.10; Ru(s) 2.66 -0.14 -0.05; Ru(s) -4.47 -0.88 0.09; Ru(s) -3.16 -3.38 0.06"}}, "notes": ["Whatever has over nine atoms other than H is in a wider cell than the rest. Each energy is taken against its own cell's clean slab."], "doubts": ["Some of these results are doubtful; see the notes after them."], "notes_on_the_results": {"doubts": ["Ru(cyclo[CH2CHCHCHCHCH])(cymene)* has a ring that lies on the slab, and holds its Ru by only one carbon, so it's well on the way to splitting.", "Ru(cymene)* has a ring that lies on the slab, and holds its Ru by only one carbon, so it's well on the way to splitting."]}, "run_times": ["a search for a fragment's poses with the learned potential PET-MAD (138 atoms): 1,600 s on 16 vCPUs (AMD EPYC).", "a search for a step's saddles with the learned potential PET-MAD (138 atoms): 3,594 s on 16 vCPUs (Intel Xeon).", "rev-vdW-DF2 search for a saddle and its ends in our DFT code, with the learned potential PET-MAD choosing the steps, 2 runs (138 atoms): 1,637 to 2,675 s each on 16 vCPUs (AMD EPYC, Intel Xeon).", "rev-vdW-DF2 relaxation of a slab in our DFT code (100 atoms): 60 s on 16 vCPUs (AMD EPYC).", "rev-vdW-DF2 single point on a slab in our DFT code, with a search for lower electronic states, 3 runs (100 to 138 atoms): 44 to 722 s each on 16 vCPUs (AMD EPYC).", "r²SCAN+rVV10 single point on a slab in our DFT code, with a search for lower electronic states, 2 runs (100 to 138 atoms): 226 to 378 s each on 16 vCPUs (AMD EPYC).", "optB88-vdW single point on a slab in our DFT code, with a search for lower electronic states, 2 runs (100 to 138 atoms): 54 to 121 s each on 16 vCPUs (AMD EPYC, Intel Xeon).", "RPBE single point on a slab in our DFT code, with a search for lower electronic states, 2 runs (100 to 138 atoms): 59 to 90 s each on 16 vCPUs (Intel Xeon).", "searches for saddles and their ends with a learned potential, and not DFT (138 atoms): 59 s on one shared H100.", "rev-vdW-DF2 force constants of an adsorbate by finite differences in our DFT code, 7 runs (138 atoms): 1,095 to 2,780 s each on 16 vCPUs (AMD EPYC, Intel Xeon)."]}